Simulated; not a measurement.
{"formula": "TlLaZnSe3", "space_group": "Cmcm", "property": "orbital make-up of the electronic states", "method": {"name": "r²SCAN+rVV10, with Löwdin's projections of the states", "program": "our DFT code", "known_error": "In our tests on 61 crystals, our DFT code and VASP agreed within 0.05 eV on a centre and 1 point on a share nine times in ten, but another choice of orbitals often changes a share by 10 to 60% of itself, and typically moves a centre by 0.1 eV, or by 0.3 for an early metal's d and 0.7 for a metal's p."}, "notes": ["Our DFT code projects the states on free atoms' orbitals, made orthogonal by Löwdin's method, and our own script averages over energy, so counts and shares are approximate.", "A shell's centre is the mean energy of the middle 80% of its filled states, over all its element's atoms, and its marks are the means around their 10% and 90% points. Its count includes its share of the bonds, so a formally empty shell has one too.", "In our tests against measurement (in arXiv:1505.05245 and arXiv:2007.11150), r²SCAN put the d states of Zn and Cd 1.6 to 3.2 eV too high.", "Energies are from the valence-band top, and states are counted down to −12 eV, or −17 for Tl 6s, Tl 6p, La 5d, Zn 3d and Se 4p. A shell may have gaps between its marks, so its centre is a mean and needn't be a level. Weight in a distant band can pull a mark far out, and the centre too.", "The shares of the highest filled and the lowest empty state are means over any states that are degenerate with them. Those within 0.3 eV can differ, since a flatter band nearby can outweigh that state.", "The rest of the states lies in shells that aren't named, such as most elements' outer s, or in no orbital, as between the atoms. At the lowest empty state it is so large that the named shells are a poor description. Most metals' empty p shells aren't projected on, so their neighbours' counts and shares take in part of that weight.", "The d shell of La is wide enough to take in part of the neighbours' states, so its weight in the filled states can be too high.", "The f shell of La is empty in the free atom, so its count is mixed in from other states, and its weight in the filled states depends much on the projection.", "r²SCAN puts the empty f levels of La too low, so their share of the lowest empty states can be too high.", "These states are calculated without spin–orbit coupling, which would split Se 4p and Tl 6p.", "The remaining notes are on the crystal's structure and ground state.", "The gap in r²SCAN+rVV10 is typically 20 to 30% too narrow, by our tests."], "structure": {"cell": {"a": 4.253, "b": 14.16, "c": 11.435}, "sites": [["Tl", "4c", 0, 0.2511, 0.25], ["La", "4a", 0, 0, 0], ["Zn", "4c", 0, 0.5394, 0.25], ["Se", "4c", 0, 0.9352, 0.25], ["Se", "8f", 0, 0.3641, 0.5739]], "relaxed_in": "r²SCAN+rVV10", "starting_structure": "a calculated one from the Open Quantum Materials Database"}, "values": {"filled_shells": {"Tl 6s": {"electrons_per_atom": 1.9, "centre_eV": -4.16, "lower_mark_eV": -5.4, "upper_mark_eV": -0.8}, "Tl 6p": {"electrons_per_atom": 0.9, "centre_eV": null, "lower_mark_eV": null, "upper_mark_eV": -1.1}, "La 5d": {"electrons_per_atom": 1.8, "centre_eV": null, "lower_mark_eV": null, "upper_mark_eV": -1.1}, "La 4f": {"electrons_per_atom": 0.2, "centre_eV": -1.11, "lower_mark_eV": -3.3, "upper_mark_eV": -0.4}, "Zn 3d": {"electrons_per_atom": 10.0, "centre_eV": -6.59, "lower_mark_eV": -6.7, "upper_mark_eV": -6.5}, "Se 4p": {"electrons_per_atom": 4.8, "centre_eV": -1.86, "lower_mark_eV": -4.3, "upper_mark_eV": -0.7}}, "shares_within_0.3_eV_of_the_valence_band_top_percent": {"Se 4p": 73, "Tl 6s": 15, "La 4f": 4, "La 5d": 2, "Tl 6p": 1, "Zn 3d": 1, "the rest": 3}, "shares_within_0.3_eV_of_the_conduction_band_bottom_percent": {"Tl 6p": 20, "La 5d": 18, "Se 4p": 14, "La 4f": 10, "Tl 6s": 1, "the rest": 38}, "shares_of_the_highest_filled_state_percent": {"Se 4p": 75, "Tl 6s": 15, "La 4f": 6, "Zn 3d": 1, "La 5d": 1, "the rest": 2}, "shares_of_the_lowest_empty_state_percent": {"Tl 6p": 26, "La 4f": 12, "Se 4p": 11, "La 5d": 5, "Tl 6s": 1, "the rest": 46}}, "ground_state": {"method": "r²SCAN+rVV10", "program": "our DFT code", "energy_above_hull_meV_per_atom": 42, "magnetic_order": "none"}, "notes_on_the_results": {"notes": ["Part of Tl 6p lies far down, among the s bands, which pull its lower mark down to −12.2 eV, and can pull its centre too, which comes out at −4.03 eV, so neither is given as a value.", "Part of La 5d lies far down, among the s bands, which pull its lower mark down to −11.3 eV, and can pull its centre too, which comes out at −3.12 eV, so neither is given as a value."]}, "run_times": {"this_property": ["Our DFT code, r²SCAN+rVV10 single point with density of states (12 atoms, 108 k-points, 980-point k-mesh for the density of states): 68 s on 16 vCPUs (Intel Xeon)."]}}